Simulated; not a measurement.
{"formula": "TlMnUS3", "space_group": "Cmcm", "property": "altermagnetism and spin splitting", "method": {"name": "r²SCAN", "program": "dft", "known_error": "Its classing of a given order agreed with a second analysis for all 137 antiferromagnets in our tests, so it is as sure as the calculated order and structure."}, "notes": ["These values belong to the calculated collinear order, which may well not be the real one, and another order would have others.", "In the calculated order, spins are opposed in all of the Mn–U pairs at 3.42 Å and in none of the Mn–Mn pairs at 4.06 Å. The real crystal's pattern can be another.", "The values leave out spin–orbit coupling.", "The remaining notes are on the crystal's structure and ground state.", "A partly filled 5f shell has several states in r²SCAN, and a calculation can end in one that is up to 0.1 eV per atom above the lowest, with another gap and another ranking of the magnetic orders.", "The moments on uranium are the spins alone, without the orbital moment, which opposes the spin and is usually as large or larger. The real moments on uranium, and their order, may be quite different, or they may vanish.", "r²SCAN puts the filled 5f levels of uranium too high and the empty ones too low, which can close a gap.", "Without a U, r²SCAN can turn an insulating sulfide or selenide with moments into a metal, as r²SCAN did GaV₄S₈ in our tests, though most such metals had no gap in HSE06 either.", "r²SCAN can give a metal moments that are too large, or that the real one lacks, and can choose the wrong order."], "caution": "The crystal's structure or ground state is in some doubt; see the notes after the results.", "values": {"is_altermagnet": false, "largest_spin_moment_within_a_sphere_μB": 3.88, "best_other_order_less_best_altermagnet_meV_per_magnetic_atom": -56}, "structure": {"cell": {"a": 4.061, "b": 14.008, "c": 10.784}, "sites": [["Tl", "4c", 0, 0.2566, 0.25], ["Mn", "4c", 0, 0.5414, 0.25], ["U", "4a", 0, 0, 0], ["S", "4c", 0, 0.9443, 0.25], ["S", "8f", 0, 0.3729, 0.5621]], "relaxed_in": "r²SCAN", "starting_structure": "a calculated one from the Alexandria database"}, "ground_state": {"method": "r²SCAN", "program": "dft", "energy_above_hull_meV_per_atom": 47, "magnetic_order": "antiferromagnetic", "kind_of_order_is_decided_in_this_method": false}, "notes_on_the_results": {"notes": ["It isn't an altermagnet, since a translation takes one spin's atoms to the other's, which makes the two spins' bands the same at every k-point. Of the orders that were searched, the best altermagnet lies 56 meV per Mn or U atom higher. That compares the best order of each sort on the structure and k-points of the search's rougher runs, and so leaves out what each gains by relaxing.", "The remaining notes are on the crystal's structure and ground state.", "The magnetic order is undecided, since the lowest states are too close to rank with confidence."]}}